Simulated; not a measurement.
{"series": "Responses to fields and strains: Hf0.5Zr0.5O2 with n La on cation sites and n F on anion sites, in a cell of 32 formula units, stress-free", "what_changes": "the number n", "about": "These values are gathered from the members' own records, and the series may have further members that aren't given here. A pair of members is compared in the methods that have both. The methods disagree on it if two put it in opposite orders, each by more than any stated margin, and it's otherwise too close to tell if one is within that margin. Signs are counted likewise. A percentage is null where the mean size is within the margin. Agreement between methods doesn't show that they're right.", "quantities": [{"quantity": "the polar phase's mean static permittivity", "methods_and_checks": ["DFT, for one domain at 0 K, from structures that the learned potential PET-MAD proposed. Each functional has its own relaxations. Against measurements, the static permittivity of stress-free cells in r²SCAN+rVV10 had errors of −31 to +145% (8 values) in HfO2 and its alloys and −11 to +27% (6 values) in ZrO2 and its alloys."], "members": [{"member": "n = 0 (Hf16Zr16O64)", "r²SCAN+rVV10": 22.9, "r²SCAN": 23.6, "PBEsol": 24.2, "LDA": 22.7, "HSE06": 22.7}, {"member": "n = 1 (Zr16Hf15LaO63F)", "r²SCAN+rVV10": 23.4, "r²SCAN": 24.2, "PBEsol": 24.7, "LDA": 23.2, "HSE06": 23.2}, {"member": "n = 2 (Hf15Zr15La2O62F2)", "r²SCAN+rVV10": 23.6, "r²SCAN": 24.4, "PBEsol": 24.9, "LDA": 23.4, "HSE06": 23.5}, {"member": "n = 4 (Hf14Zr14La4O60F4)", "r²SCAN+rVV10": 23.9, "r²SCAN": 24.8, "PBEsol": 25.4, "LDA": 23.9, "HSE06": 24.2}], "agreement": {"margin": 0.2, "all methods": {"on_each_member's_sign": {"agree": 4, "disagree": 0}, "on_each_pair's_order": {"agree": 5, "disagree": 0, "too_close_to_tell": 1}}, "r²SCAN against r²SCAN+rVV10": {"on_each_member's_sign": {"agree": 4, "disagree": 0}, "on_each_pair's_order": {"agree": 5, "disagree": 0, "too_close_to_tell": 1}, "mean_difference": 0.8, "mean_absolute_difference_as_percent_of_the_mean_size": 3.4, "mean_absolute_difference_in_changes_between_members_as_percent_of_their_mean_size": 18.8}, "PBEsol against r²SCAN+rVV10": {"on_each_member's_sign": {"agree": 4, "disagree": 0}, "on_each_pair's_order": {"agree": 5, "disagree": 0, "too_close_to_tell": 1}, "mean_difference": 1.35, "mean_absolute_difference_as_percent_of_the_mean_size": 5.8, "mean_absolute_difference_in_changes_between_members_as_percent_of_their_mean_size": 18.8}, "LDA against r²SCAN+rVV10": {"on_each_member's_sign": {"agree": 4, "disagree": 0}, "on_each_pair's_order": {"agree": 5, "disagree": 0, "too_close_to_tell": 1}, "mean_difference": -0.15, "mean_absolute_difference_as_percent_of_the_mean_size": 0.6, "mean_absolute_difference_in_changes_between_members_as_percent_of_their_mean_size": 18.8}, "HSE06 against r²SCAN+rVV10": {"on_each_member's_sign": {"agree": 4, "disagree": 0}, "on_each_pair's_order": {"agree": 5, "disagree": 0, "too_close_to_tell": 1}, "mean_difference": -0.05, "mean_absolute_difference_as_percent_of_the_mean_size": 0.9, "mean_absolute_difference_in_changes_between_members_as_percent_of_their_mean_size": 50.0}}}, {"quantity": "the polar phase's e33, in C/m²", "methods_and_checks": ["DFT, for one domain at 0 K, from structures that the learned potential PET-MAD proposed. Each functional has its own relaxations. Signs are for an axis along the polarisation, as counted from the fluorite structure. This quantity wasn't checked against measurements in HfO2 or ZrO2."], "members": [{"member": "n = 0 (Hf16Zr16O64)", "r²SCAN+rVV10": -1.52, "r²SCAN": -1.37, "PBEsol": -1.44, "LDA": -1.61, "HSE06": -1.35}, {"member": "n = 1 (Zr16Hf15LaO63F)", "r²SCAN+rVV10": -1.6, "r²SCAN": -1.45, "PBEsol": -1.49, "LDA": -1.67, "HSE06": -1.4}, {"member": "n = 2 (Hf15Zr15La2O62F2)", "r²SCAN+rVV10": -1.55, "r²SCAN": -1.41, "PBEsol": -1.44, "LDA": -1.62, "HSE06": -1.37}, {"member": "n = 4 (Hf14Zr14La4O60F4)", "r²SCAN+rVV10": -1.38, "r²SCAN": -1.31, "PBEsol": -1.28, "LDA": -1.39, "HSE06": -1.35}], "agreement": {"margin": 0.015, "all methods": {"on_each_member's_sign": {"agree": 4, "disagree": 0}, "on_each_pair's_order": {"agree": 4, "disagree": 0, "too_close_to_tell": 2}}, "r²SCAN against r²SCAN+rVV10": {"on_each_member's_sign": {"agree": 4, "disagree": 0}, "on_each_pair's_order": {"agree": 6, "disagree": 0}, "mean_difference": 0.128, "mean_absolute_difference_as_percent_of_the_mean_size": 8.4, "mean_absolute_difference_in_changes_between_members_as_percent_of_their_mean_size": 36.2}, "PBEsol against r²SCAN+rVV10": {"on_each_member's_sign": {"agree": 4, "disagree": 0}, "on_each_pair's_order": {"agree": 5, "disagree": 0, "too_close_to_tell": 1}, "mean_difference": 0.1, "mean_absolute_difference_as_percent_of_the_mean_size": 6.6, "mean_absolute_difference_in_changes_between_members_as_percent_of_their_mean_size": 14.5}, "LDA against r²SCAN+rVV10": {"on_each_member's_sign": {"agree": 4, "disagree": 0}, "on_each_pair's_order": {"agree": 5, "disagree": 0, "too_close_to_tell": 1}, "mean_difference": -0.06, "mean_absolute_difference_as_percent_of_the_mean_size": 4.0, "mean_absolute_difference_in_changes_between_members_as_percent_of_their_mean_size": 34.8}, "HSE06 against r²SCAN+rVV10": {"on_each_member's_sign": {"agree": 4, "disagree": 0}, "on_each_pair's_order": {"agree": 5, "disagree": 0, "too_close_to_tell": 1}, "mean_difference": 0.145, "mean_absolute_difference_as_percent_of_the_mean_size": 9.6, "mean_absolute_difference_in_changes_between_members_as_percent_of_their_mean_size": 75.4}}}, {"quantity": "the polar phase's d33 with its plane clamped, in pm/V", "methods_and_checks": ["DFT, for one domain at 0 K, from structures that the learned potential PET-MAD proposed. Each functional has its own relaxations. Signs are for an axis along the polarisation, as counted from the fluorite structure. This quantity wasn't checked against measurements in HfO2 or ZrO2."], "members": [{"member": "n = 0 (Hf16Zr16O64)", "r²SCAN+rVV10": -3.88, "r²SCAN": -3.48, "PBEsol": -3.82, "LDA": -4.16, "HSE06": -3.32}, {"member": "n = 1 (Zr16Hf15LaO63F)", "r²SCAN+rVV10": -4.31, "r²SCAN": -3.84, "PBEsol": -4.13, "LDA": -4.49, "HSE06": -3.6}, {"member": "n = 2 (Hf15Zr15La2O62F2)", "r²SCAN+rVV10": -4.28, "r²SCAN": -3.85, "PBEsol": -4.08, "LDA": -4.44, "HSE06": -3.62}, {"member": "n = 4 (Hf14Zr14La4O60F4)", "r²SCAN+rVV10": -3.82, "r²SCAN": -3.65, "PBEsol": -3.62, "LDA": -3.75, "HSE06": -3.72}], "agreement": {"margin": 0.05, "all methods": {"on_each_member's_sign": {"agree": 4, "disagree": 0}, "on_each_pair's_order": {"agree": 2, "disagree": 3, "too_close_to_tell": 1}}, "r²SCAN against r²SCAN+rVV10": {"on_each_member's_sign": {"agree": 4, "disagree": 0}, "on_each_pair's_order": {"agree": 4, "disagree": 1, "too_close_to_tell": 1}, "mean_difference": 0.367, "mean_absolute_difference_as_percent_of_the_mean_size": 9.0, "mean_absolute_difference_in_changes_between_members_as_percent_of_their_mean_size": 49.7}, "PBEsol against r²SCAN+rVV10": {"on_each_member's_sign": {"agree": 4, "disagree": 0}, "on_each_pair's_order": {"agree": 5, "disagree": 0, "too_close_to_tell": 1}, "mean_difference": 0.16, "mean_absolute_difference_as_percent_of_the_mean_size": 3.9, "mean_absolute_difference_in_changes_between_members_as_percent_of_their_mean_size": 23.5}, "LDA against r²SCAN+rVV10": {"on_each_member's_sign": {"agree": 4, "disagree": 0}, "on_each_pair's_order": {"agree": 5, "disagree": 0, "too_close_to_tell": 1}, "mean_difference": -0.138, "mean_absolute_difference_as_percent_of_the_mean_size": 4.2, "mean_absolute_difference_in_changes_between_members_as_percent_of_their_mean_size": 57.2}, "HSE06 against r²SCAN+rVV10": {"on_each_member's_sign": {"agree": 4, "disagree": 0}, "on_each_pair's_order": {"agree": 2, "disagree": 3, "too_close_to_tell": 1}, "mean_difference": 0.507, "mean_absolute_difference_as_percent_of_the_mean_size": 12.5, "mean_absolute_difference_in_changes_between_members_as_percent_of_their_mean_size": 103.2}}}, {"quantity": "the tetragonal phase's mean static permittivity", "methods_and_checks": ["DFT, for one domain at 0 K, from structures that the learned potential PET-MAD proposed. Each functional has its own relaxations. Against measurements, the static permittivity of stress-free cells in r²SCAN+rVV10 had errors of −31 to +145% (8 values) in HfO2 and its alloys and −11 to +27% (6 values) in ZrO2 and its alloys."], "members": [{"member": "n = 0 (Hf16Zr16O64)", "r²SCAN+rVV10": 60.2, "r²SCAN": 77.3, "PBEsol": 63.4, "LDA": 46.2, "HSE06": 62.9}, {"member": "n = 1 (Zr16Hf15LaO63F)", "note": "In HSE06 the tetragonal cell has distorted with the cell's own period, and only 48% of the Hf and Zr that could have eight bonds keep them. That can halve its permittivity. The other methods are in a less distorted form.", "r²SCAN+rVV10": 62.2, "r²SCAN": 70.8, "PBEsol": 65.9, "LDA": 46.7, "HSE06": 36.4}, {"member": "n = 2 (Hf15Zr15La2O62F2)", "note": "In r²SCAN and HSE06 the tetragonal cell has distorted with the cell's own period, and only 40 to 57% of the Hf and Zr that could have eight bonds keep them. That can halve its permittivity. The other methods are in a less distorted form.", "r²SCAN+rVV10": 54.1, "r²SCAN": 43.9, "PBEsol": 57.1, "LDA": 41.3, "HSE06": 48.7}, {"member": "n = 4 (Hf14Zr14La4O60F4)", "note": "In every method the tetragonal cell has distorted with the cell's own period, and only 18 to 39% of the Hf and Zr that could have eight bonds keep them. That can halve its permittivity.", "r²SCAN+rVV10": 30.2, "r²SCAN": 31.0, "PBEsol": 31.2, "LDA": 30.6, "HSE06": 25.2}], "agreement": {"margin": 0.5, "all methods": {"on_each_member's_sign": {"agree": 4, "disagree": 0}, "on_each_pair's_order": {"agree": 4, "disagree": 2}}, "r²SCAN against r²SCAN+rVV10": {"on_each_member's_sign": {"agree": 4, "disagree": 0}, "on_each_pair's_order": {"agree": 5, "disagree": 1}, "mean_difference": 4.07, "mean_absolute_difference_as_percent_of_the_mean_size": 17.8, "mean_absolute_difference_in_changes_between_members_as_percent_of_their_mean_size": 87.9}, "PBEsol against r²SCAN+rVV10": {"on_each_member's_sign": {"agree": 4, "disagree": 0}, "on_each_pair's_order": {"agree": 6, "disagree": 0}, "mean_difference": 2.72, "mean_absolute_difference_as_percent_of_the_mean_size": 5.3, "mean_absolute_difference_in_changes_between_members_as_percent_of_their_mean_size": 8.1}, "LDA against r²SCAN+rVV10": {"on_each_member's_sign": {"agree": 4, "disagree": 0}, "on_each_pair's_order": {"agree": 5, "disagree": 0, "too_close_to_tell": 1}, "mean_difference": -10.5, "mean_absolute_difference_as_percent_of_the_mean_size": 20.7, "mean_absolute_difference_in_changes_between_members_as_percent_of_their_mean_size": 47.9}, "HSE06 against r²SCAN+rVV10": {"on_each_member's_sign": {"agree": 4, "disagree": 0}, "on_each_pair's_order": {"agree": 4, "disagree": 2}, "mean_difference": -8.38, "mean_absolute_difference_as_percent_of_the_mean_size": 18.8, "mean_absolute_difference_in_changes_between_members_as_percent_of_their_mean_size": 84.1}}}, {"quantity": "the monoclinic phase's mean static permittivity", "methods_and_checks": ["DFT, for one domain at 0 K, from structures that the learned potential PET-MAD proposed. Each functional has its own relaxations. Against measurements, the static permittivity of stress-free cells in r²SCAN+rVV10 had errors of −31 to +145% (8 values) in HfO2 and its alloys and −11 to +27% (6 values) in ZrO2 and its alloys."], "members": [{"member": "n = 0 (Hf16Zr16O64)", "r²SCAN+rVV10": 18.5, "r²SCAN": 18.8, "PBEsol": 19.4, "LDA": 18.5, "HSE06": 18.1}, {"member": "n = 1 (Zr16Hf15LaO63F)", "r²SCAN+rVV10": 18.8, "r²SCAN": 19.2, "PBEsol": 19.7, "LDA": 18.7, "HSE06": 18.5}, {"member": "n = 2 (Hf15Zr15La2O62F2)", "r²SCAN+rVV10": 19.3, "r²SCAN": 19.9, "PBEsol": 20.1, "LDA": 18.9, "HSE06": 19.2}, {"member": "n = 4 (Hf14Zr14La4O60F4)", "r²SCAN+rVV10": 19.7, "r²SCAN": 20.2, "PBEsol": 20.5, "LDA": 19.3, "HSE06": 19.6}], "agreement": {"margin": 0.2, "all methods": {"on_each_member's_sign": {"agree": 4, "disagree": 0}, "on_each_pair's_order": {"agree": 4, "disagree": 0, "too_close_to_tell": 2}}, "r²SCAN against r²SCAN+rVV10": {"on_each_member's_sign": {"agree": 4, "disagree": 0}, "on_each_pair's_order": {"agree": 6, "disagree": 0}, "mean_difference": 0.45, "mean_absolute_difference_as_percent_of_the_mean_size": 2.4, "mean_absolute_difference_in_changes_between_members_as_percent_of_their_mean_size": 24.4}, "PBEsol against r²SCAN+rVV10": {"on_each_member's_sign": {"agree": 4, "disagree": 0}, "on_each_pair's_order": {"agree": 6, "disagree": 0}, "mean_difference": 0.85, "mean_absolute_difference_as_percent_of_the_mean_size": 4.5, "mean_absolute_difference_in_changes_between_members_as_percent_of_their_mean_size": 9.8}, "LDA against r²SCAN+rVV10": {"on_each_member's_sign": {"agree": 4, "disagree": 0}, "on_each_pair's_order": {"agree": 4, "disagree": 0, "too_close_to_tell": 2}, "mean_difference": -0.225, "mean_absolute_difference_as_percent_of_the_mean_size": 1.2, "mean_absolute_difference_in_changes_between_members_as_percent_of_their_mean_size": 36.6}, "HSE06 against r²SCAN+rVV10": {"on_each_member's_sign": {"agree": 4, "disagree": 0}, "on_each_pair's_order": {"agree": 6, "disagree": 0}, "mean_difference": -0.225, "mean_absolute_difference_as_percent_of_the_mean_size": 1.2, "mean_absolute_difference_in_changes_between_members_as_percent_of_their_mean_size": 26.8}}}]}